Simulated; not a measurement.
{"material": "amorphous SiO₂/largely crystalline HfO₂ with an oxide layer of 75% Sn and 25% Mg", "family": "dipole layers between amorphous silica and largely crystalline hafnia", "design": {"dopant": "Sn", "codopant": "Mg", "share": 25}, "added_cations_1e14_per_cm2": {"Mg": 1.81, "Sn": 5.44}, "method": "Learned potentials made this structure. NEP89 quenched the two films, and PET-MAD relaxed them, and then, with every mass set to 25 u, melted the middle of the stack at 5000 K, held it at 3200 K for 4.5 ps, cooled it to 1400 K in 9 ps and then to 100 K, and relaxed it. r²SCAN at 500 eV (PAW, Γ point, dipole correction) then relaxed it for up to 12 steps, towards 0.12 eV/Å. Atoms tagged 0 stayed where the potentials put them, and those tagged 2 moved as one body. The undoped stacks' and crystalline oxides' values were calculated beforehand in the DFT code, with the same PAW files. A threshold shift is the vacuum step of a blank, which is the same stack with a layer of HfO₂, less this stack's.", "check_against_measurements": "This method missed its check: for six elements, differences between mean shifts were 0.32 V off, where 0.25 was allowed and predicting no change gives 0.44. That supports a large change's direction, and not its size. The other quantities are unchecked. No measured shift was compared for Sn.", "limits": "There is no silicon channel, gate metal or fixed charge, and the layer was put at the interface by hand. The potentials have no explicit long-range electrostatics. PET-MAD's energies favour large dipoles more than r²SCAN's do, so it probably exaggerates differences between layers. The slab's free faces can set its gap. The melt's height is fixed by an assumed volume for each oxide, which the added thickness mostly repeats.", "note": "This is one small glass. Its step scatters from glass to glass by 0.6 to 1.2 V, depending on the layer, so only the mean of many is a prediction. A state's shares are as the DFT code divides it among the atoms, and another division would give other shares.", "zero_of_the_shifts": "The blank only adds HfO₂ to HfO₂, which should shift nothing, yet its vacuum step lies 0.26 ± 0.05 V from that of the stack with no layer, for an unknown cause. So the zero of these shifts is unsure by about that much, and those from the blank were mostly more negative than the measured ones. This layer's mean shift is negative from the blank and positive from the stack with no layer, so the calculation doesn't show which way it moves a threshold.", "threshold_shift_of_all_cells_V": {"mean": -0.098, "standard_error": 0.077, "cells": 116, "mean_from_the_stack_with_no_layer": 0.179}, "r2SCAN": {"vacuum_step_hafnia_less_silica_eV": 0.034, "slab_gap_eV": 2.792, "highest_filled_state_shares": {"Si": 0.03, "O": 0.94, "Hf": 0.01, "Mg": 0.02, "Sn": 0.0}, "lowest_empty_state_shares": {"Si": 0.08, "O": 0.59, "Hf": 0.02, "Mg": 0.0, "Sn": 0.3}, "threshold_shift_V": -1.812, "largest_force_left_eV_per_angstrom": 0.047, "dopants": {"Mg": {"effective_coordination_number": 4.4, "oxygen_bond_angstrom": 2.035, "share_of_its_oxygens_on_Si": 0.5, "share_of_its_oxygens_on_Hf": 0.6}, "Sn": {"effective_coordination_number": 5.6, "oxygen_bond_angstrom": 2.058, "share_of_its_oxygens_on_Si": 0.3, "share_of_its_oxygens_on_Hf": 0.63}}, "Si_O_Si_bridges": 42, "oxygens_on_one_Si": 12, "O_O_bonds": 0}, "structure_from_the_learned_potentials": {"cell_angstrom": [10.5, 10.5, 29.0], "elements": "Si O O Si O O O O O O O O O O Si O O O O Si O Si O Si O O O Si O O Si O Si Si O O O O O Si O O Si Si Si Si Si O O O O O O Si Si O O O Si Si Si Si O O O O O O Si Si O O O O O Hf O O Hf Hf O O O Hf Hf O Hf O Hf O O Hf O O O O O O O O O O Hf Hf O Hf O Hf Hf Hf O O Hf O O O O O O O O Hf O O O O O O Hf O O Hf O Hf Hf O Hf O Hf Hf Hf O O O O O O O Mg O O Sn O O O Sn Sn Sn O O O Sn O Mg O Sn", "tags": "0110000011001011011111110101001001100110111010111110011011000011000001101222211212122212221112222212212111211111211122111211212112221111222121221111111111111111111111", "positions_angstrom": [[5.218, 5.362, 8.083], [2.292, 7.846, 13.719], [9.941, 2.845, 9.093], [4.324, 3.213, 6.194], [1.137, 1.319, 6.01], [6.629, 0.207, 6.213], [0.399, 10.289, 8.164], [4.559, 6.758, 7.524], [1.301, 3.573, 10.778], [4.036, 2.606, 13.592], [2.836, 3.386, 5.552], [2.194, 7.564, 6.74], [0.456, 7.665, 9.801], [7.838, 1.337, 8.33], [0.904, 3.594, 9.162], [8.798, 6.225, 9.627], [4.456, 1.588, 6.323], [8.695, 1.502, 11.013], [7.349, 5.337, 11.641], [0.178, 2.764, 14.605], [5.527, 5.376, 9.662], [4.822, 9.466, 9.45], [4.517, 9.73, 11.042], [5.458, 3.2, 13.077], [0.028, 6.51, 5.592], [7.148, 9.182, 16.324], [10.154, 7.907, 7.745], [8.731, 6.193, 11.22], [5.563, 3.87, 5.318], [4.366, 4.037, 7.617], [0.805, 4.466, 12.084], [4.326, 9.26, 6.372], [7.028, 4.199, 6.02], [10.211, 6.264, 8.82], [8.251, 7.711, 11.569], [3.38, 8.829, 8.736], [7.637, 2.713, 6.228], [6.303, 8.623, 9.579], [3.727, 0.966, 15.704], [1.472, 2.885, 6.289], [3.262, 5.993, 15.111], [5.634, 4.647, 13.831], [7.636, 8.864, 10.536], [0.607, 7.782, 6.422], [1.956, 6.363, 14.174], [0.201, 0.11, 6.543], [5.492, 9.284, 12.32], [6.663, 2.171, 13.313], [0.158, 3.418, 13.136], [5.123, 9.763, 13.808], [1.667, 2.071, 14.857], [1.792, 2.91, 7.88], [9.182, 0.542, 6.232], [6.414, 4.397, 10.595], [8.492, 2.239, 9.564], [9.522, 5.233, 7.641], [5.388, 3.555, 11.494], [10.053, 5.486, 11.748], [10.381, 8.952, 8.977], [7.81, 1.194, 6.728], [5.103, 0.162, 6.764], [3.623, 8.076, 7.311], [0.97, 5.243, 9.027], [7.433, 3.467, 9.782], [5.194, 0.178, 8.372], [0.514, 9.245, 5.708], [6.644, 5.122, 7.315], [0.252, 3.848, 5.816], [9.777, 5.136, 6.054], [3.304, 2.346, 15.014], [1.925, 5.297, 12.871], [8.309, 4.967, 5.332], [9.18, 1.776, 17.622], [5.378, 8.485, 21.857], [5.379, 5.766, 21.673], [1.881, 7.02, 23.254], [1.88, 5.767, 21.673], [7.021, 1.312, 16.205], [8.865, 5.83, 19.48], [5.376, 1.765, 23.246], [7.067, 9.938, 20.038], [3.626, 0.472, 23.611], [3.562, 7.126, 19.878], [7.127, 9.603, 22.143], [0.128, 4.358, 22.16], [1.875, 3.24, 21.864], [6.983, 8.776, 18.344], [7.124, 2.912, 23.68], [8.875, 1.765, 23.248], [8.878, 3.243, 21.867], [8.155, 10.018, 14.096], [1.845, 6.023, 19.549], [1.836, 1.993, 17.781], [7.127, 8.167, 23.676], [1.871, 0.516, 21.659], [8.882, 5.771, 21.679], [8.874, 0.518, 21.66], [1.88, 8.487, 21.856], [0.062, 4.533, 19.985], [0.126, 2.912, 23.682], [5.376, 0.514, 21.658], [5.346, 2.526, 18.111], [3.628, 4.355, 22.153], [1.905, 0.733, 19.563], [3.656, 4.601, 20.043], [5.369, 6.014, 19.559], [3.629, 8.168, 23.675], [9.443, 5.658, 15.932], [7.285, 2.891, 17.537], [0.168, 3.255, 18.253], [8.845, 9.698, 18.177], [7.311, 1.901, 19.457], [5.379, 7.019, 23.255], [3.549, 1.933, 19.744], [7.358, 7.165, 19.504], [0.143, 1.884, 19.763], [7.124, 0.47, 23.615], [3.631, 5.724, 23.628], [6.791, 4.404, 16.339], [9.521, 1.621, 14.45], [0.04, 7.096, 19.683], [3.629, 9.603, 22.139], [7.065, 4.711, 19.972], [1.969, 9.877, 18.048], [7.129, 5.724, 23.633], [1.892, 7.384, 17.952], [8.879, 8.49, 21.865], [0.192, 9.816, 19.943], [8.948, 0.701, 19.544], [5.378, 3.239, 21.861], [0.136, 5.724, 23.636], [1.874, 1.765, 23.247], [8.962, 4.454, 17.889], [5.411, 0.998, 19.587], [5.466, 10.291, 15.875], [9.368, 7.038, 17.387], [0.13, 9.605, 22.141], [0.123, 0.47, 23.616], [8.881, 7.022, 23.261], [0.196, 8.562, 18.16], [7.128, 4.357, 22.158], [5.457, 10.262, 18.009], [3.626, 2.913, 23.676], [0.133, 8.168, 23.675], [8.407, 6.072, 14.29], [0.587, 6.173, 15.047], [6.986, 9.902, 11.692], [5.343, 7.599, 18.2], [3.935, 7.936, 14.707], [5.634, 7.657, 12.372], [3.694, 3.515, 16.058], [8.74, 0.092, 15.998], [3.979, 8.989, 16.337], [10.338, 3.701, 15.875], [4.608, 5.162, 17.843], [6.661, 6.435, 13.571], [4.963, 5.18, 15.874], [3.516, 3.424, 18.272], [1.794, 4.542, 18.119], [5.667, 6.964, 15.175], [0.073, 9.88, 16.311], [3.569, 8.553, 18.328], [3.675, 9.899, 19.971], [1.826, 0.385, 16.361], [8.916, 9.361, 9.647], [8.188, 1.019, 12.881]]}, "structure_after_r2SCAN": {"cell_angstrom": [10.5, 10.5, 29.0], "elements": "Si O O Si O O O O O O O O O O Si O O O O Si O Si O Si O O O Si O O Si O Si Si O O O O O Si O O Si Si Si Si Si O O O O O O Si Si O O O Si Si Si Si O O O O O O Si Si O O O O O Hf O O Hf Hf O O O Hf Hf O Hf O Hf O O Hf O O O O O O O O O O Hf Hf O Hf O Hf Hf Hf O O Hf O O O O O O O O Hf O O O O O O Hf O O Hf O Hf Hf O Hf O Hf Hf Hf O O O O O O O Mg O O Sn O O O Sn Sn Sn O O O Sn O Mg O Sn", "tags": "0110000011001011011111110101001001100110111010111110011011000011000001101222211212122212221112222212212111211111211122111211212112221111222121221111111111111111111111", "positions_angstrom": [[5.218, 5.362, 8.083], [2.128, 7.784, 13.473], [9.944, 2.846, 9.026], [4.324, 3.213, 6.194], [1.137, 1.319, 6.01], [6.629, 0.207, 6.213], [0.399, 10.289, 8.164], [4.559, 6.758, 7.524], [1.297, 3.545, 10.714], [3.866, 2.527, 13.276], [2.836, 3.386, 5.552], [2.194, 7.564, 6.74], [0.472, 7.676, 9.792], [7.838, 1.337, 8.33], [0.895, 3.602, 9.123], [8.767, 6.286, 9.579], [4.456, 1.588, 6.323], [8.654, 1.54, 10.953], [7.316, 5.3, 11.552], [0.014, 2.709, 14.382], [5.522, 5.412, 9.645], [4.81, 9.46, 9.408], [4.456, 9.774, 10.956], [5.306, 3.137, 12.849], [0.028, 6.51, 5.592], [6.928, 9.085, 16.033], [10.154, 7.907, 7.745], [8.687, 6.2, 11.177], [5.563, 3.87, 5.318], [4.366, 4.037, 7.617], [0.724, 4.423, 11.989], [4.326, 9.26, 6.372], [7.028, 4.199, 6.02], [10.207, 6.279, 8.822], [8.181, 7.706, 11.525], [3.38, 8.829, 8.736], [7.637, 2.713, 6.228], [6.273, 8.596, 9.495], [3.552, 0.918, 15.395], [1.472, 2.885, 6.289], [3.061, 6.034, 15.026], [5.4, 4.622, 13.544], [7.598, 8.844, 10.462], [0.607, 7.782, 6.422], [1.79, 6.34, 14.037], [0.201, 0.11, 6.543], [5.432, 9.261, 12.182], [6.519, 2.144, 13.178], [-0.079, 3.388, 12.929], [5.003, 9.704, 13.645], [1.495, 2.006, 14.54], [1.792, 2.91, 7.88], [9.182, 0.542, 6.232], [6.416, 4.368, 10.491], [8.497, 2.265, 9.514], [9.522, 5.233, 7.641], [5.37, 3.432, 11.254], [10.049, 5.509, 11.61], [10.381, 8.952, 8.977], [7.81, 1.194, 6.728], [5.103, 0.162, 6.764], [3.623, 8.076, 7.311], [0.97, 5.254, 8.992], [7.474, 3.528, 9.648], [5.194, 0.178, 8.372], [0.514, 9.245, 5.708], [6.644, 5.122, 7.315], [0.252, 3.848, 5.816], [9.777, 5.136, 6.054], [3.12, 2.285, 14.7], [1.851, 5.164, 12.836], [8.309, 4.967, 5.332], [8.972, 1.714, 17.312], [5.166, 8.372, 21.526], [5.167, 5.653, 21.342], [1.669, 6.907, 22.924], [1.668, 5.654, 21.342], [6.836, 1.238, 15.949], [8.653, 5.736, 19.181], [5.164, 1.652, 22.915], [6.882, 9.833, 19.72], [3.414, 0.359, 23.28], [3.349, 7.018, 19.554], [6.915, 9.49, 21.812], [-0.084, 4.244, 21.83], [1.663, 3.127, 21.533], [6.782, 8.656, 18.048], [6.912, 2.799, 23.35], [8.662, 1.652, 22.918], [8.665, 3.13, 21.537], [8.052, 9.945, 13.882], [1.633, 5.921, 19.234], [1.643, 1.901, 17.455], [6.915, 8.054, 23.346], [1.659, 0.403, 21.329], [8.67, 5.658, 21.348], [8.662, 0.405, 21.329], [1.668, 8.374, 21.526], [-0.147, 4.436, 19.65], [-0.087, 2.798, 23.351], [5.164, 0.401, 21.328], [5.133, 2.421, 17.778], [3.415, 4.242, 21.822], [1.699, 0.642, 19.251], [3.444, 4.493, 19.72], [5.168, 5.922, 19.253], [3.417, 8.055, 23.345], [9.244, 5.59, 15.685], [7.082, 2.84, 17.263], [-0.023, 3.166, 17.935], [8.631, 9.646, 17.839], [7.102, 1.808, 19.148], [5.166, 6.906, 22.925], [3.346, 1.829, 19.423], [7.136, 7.055, 19.216], [-0.056, 1.785, 19.439], [6.912, 0.357, 23.285], [3.419, 5.61, 23.297], [6.596, 4.324, 16.012], [9.353, 1.582, 14.278], [-0.175, 6.998, 19.366], [3.416, 9.49, 21.808], [6.855, 4.586, 19.61], [1.756, 9.78, 17.757], [6.916, 5.61, 23.302], [1.67, 7.292, 17.646], [8.666, 8.376, 21.534], [-0.034, 9.719, 19.614], [8.741, 0.62, 19.244], [5.166, 3.126, 21.531], [-0.076, 5.611, 23.305], [1.662, 1.652, 22.917], [8.758, 4.384, 17.568], [5.212, 0.908, 19.292], [5.293, 10.273, 15.67], [9.104, 6.987, 17.096], [-0.083, 9.492, 21.81], [-0.089, 0.357, 23.286], [8.668, 6.909, 22.93], [-0.007, 8.476, 17.864], [6.915, 4.244, 21.827], [5.283, 10.163, 17.74], [3.413, 2.8, 23.346], [-0.08, 8.055, 23.344], [8.262, 6.019, 14.013], [0.386, 6.172, 14.842], [6.913, 9.905, 11.56], [5.13, 7.507, 17.889], [3.766, 7.926, 14.471], [5.554, 7.64, 12.155], [3.492, 3.469, 15.723], [8.557, -0.009, 15.792], [3.742, 8.975, 16.083], [10.222, 3.66, 15.643], [4.429, 5.05, 17.558], [6.495, 6.379, 13.369], [4.764, 5.123, 15.61], [3.314, 3.324, 17.96], [1.603, 4.451, 17.8], [5.484, 6.909, 14.939], [-0.094, 9.79, 16.021], [3.35, 8.45, 18.029], [3.472, 9.792, 19.648], [1.681, 0.257, 16.05], [8.903, 9.348, 9.612], [8.06, 1.005, 12.763]]}, "run_times": ["melt and quench of 2 cells with the learned potential PET-MAD, 64 runs (166 atoms): 2,126 to 6,181 s each on 4 vCPUs (AMD EPYC, Intel Xeon).", "r²SCAN relaxation, 127 runs (166 atoms): 137 to 1,280 s each on 16 vCPUs (AMD EPYC, Intel Xeon).", "HSE06 single point, 4 runs (166 atoms): 487 to 764 s each on 16 vCPUs (AMD EPYC, Intel Xeon)."]}